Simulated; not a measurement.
{"formula": "SrPt4Ag", "space_group": "F-43m", "property": "surface energy and work function", "of": {"face": "(1 1 1)", "terminations": ["half a plane of Ag, with Pt at 0.55 Å beneath it as cut", "half a plane of Ag, with 3 Pt at 1.65 Å beneath it as cut"]}, "method": {"name": "r²SCAN on a slab", "program": "dft", "known_error": "In our r²SCAN tests, work functions were 0.2 eV too low on average and up to 0.7 (37 faces of 16 crystals), and five elements' mean surface energies within 21% of measurement; compounds' are untested."}, "notes": ["The surface stress is rough: in our test on one face of a metal, it went from 0.8 to 1.9 N/m with the mesh and the thickness.", "The cut leaves half of one plane on each side, and a face that ends in a whole plane can have very different values.", "The cut breaks 23.8 Pt–Ag (3.16 Å), 11.9 Pt–Pt (2.69 Å), 11.9 Sr–Pt (3.16 Å) and 7.9 Sr–Ag (3.30 Å) bonds per nm², for the two new faces together.", "The slab's two sides differ, so its energy and stress are their means, and any pair of numbers is in the order of the terminations.", "The slab is bare and stoichiometric. A learned potential (PET-OMat) chose its cut and starting positions, from which r²SCAN relaxed it, with its middle held. A reconstruction may have been missed, and no other thickness was tried.", "The values leave out spin–orbit coupling."], "values": {"mean_surface_energy_J_per_m2": 1.38, "work_function_eV": [3.91, 4.88], "mean_tensile_surface_stress_averaged_over_directions_N_per_m": 1.4, "outer_atoms_move_out_from_slab_middle_A": [{"Ag": -0.3}, {"Ag": -0.49}]}, "structure": {"cell": {"a": 7.628}, "sites": [["Sr", "4a", 0, 0, 0], ["Pt", "16e", 0.6246, 0.6246, 0.6246], ["Ag", "4c", 0.25, 0.25, 0.25]], "relaxed_in": "r²SCAN", "starting_structure": "a calculated one from the Alexandria database", "slab": {"atoms": 48, "thickness_A": 17.6, "surface_cell": {"a": 5.39, "b": 9.34, "gamma": 90.0}}}, "ground_state": {"method": "r²SCAN", "program": "dft", "energy_above_hull_meV_per_atom": 20, "magnetic_order": "none"}, "notes_on_the_results": {"notes": ["Another cut of this face gives 1.38 J/m², as the mean of its two sides."]}, "run_times": {"this_property": ["The learned potential PET-OMat, first guess at the structure, which DFT may not use (6 atoms): 17 s on 4 vCPUs (AMD EPYC).", "The learned potential PET-OMat, screening and relaxations of candidate slabs, 3 runs (at most 112 atoms): from 43 s (1 face) to 3.0 min (7 faces) on 16 vCPUs, summing to 4.5 min.", "r²SCAN relaxation in a fixed cell, 6 runs (cell with vacuum): from 15 s (24 atoms, 49 k-points, 4 steps) to 94 s (48 atoms, 28 k-points, 5 steps) on 16 vCPUs (AMD EPYC), summing to 4.5 min.", "r²SCAN single point, 8 runs: from 18 s (24 atoms, 121 k-points, cell with vacuum) to 1.7 min (48 atoms, 66 k-points, cell with vacuum) on 16 vCPUs (AMD EPYC), summing to 7.3 min.", "r²SCAN single point, 3 runs (6 atoms): from 93 s (1,815 k-points) to 3.4 min (2,200 k-points) on 4 vCPUs (Intel Xeon), summing to 6.7 min.", "Together these used 4.8 vCPU-hours.", "These runs were for 6 cuts of its faces together."]}}